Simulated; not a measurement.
{"formula": "TiO2", "space_group": "P4_2/mnm", "property": "point defect", "of": {"defect": "Ag on Ti's site"}, "method": {"name": "HSE06 supercell at one k-point, with the atoms relaxed from where r²SCAN left them after a search in PBEsol, and corrected for its size, with r²SCAN's changes of energy in a larger supercell of 192 atoms", "program": "VASP 6.6.1, with our DFT code for the band gap and the permittivities, and pydefect 0.10.1 for the correction", "known_error": "Twelve levels of V to Ni in five semiconductors, none an oxide or halide, lay 0.2 eV too near the valence band on average and up to 0.75; those tests had no larger supercell, no relaxation in the hybrid and no 4d or 5d guest. This method failed a later check on impurities of many sorts, though it would have passed without the cases in Ge. It missed 11 of 52 measured levels, and we allowed at most a fifth. With each missed one put at a band edge, it was off by 17% of the gap on average, and a guess of mid-gap by 24%. That leaves out 54 more, which it hadn't settled or hadn't been run for. Of the 33 in hosts other than Ge it missed 2, and was off by 9%, against that guess's 24%."}, "notes": ["Charges from +1 to −3 were calculated, in a supercell of 78 atoms whose images lie 9.7 Å apart. There, at one mean-value k-point, away from Γ, VASP relaxed 22 defect structures with PBEsol, and then, with r²SCAN, the best at each charge that the defect held. A relaxation stops, often at its first step in the second functional, once it is predicted to gain under 4 meV more in the first or 8 meV in the second, and that gain is counted. One that runs out of steps may have up to 50 meV left. The size correction (after Kumagai and Oba) uses a static permittivity of over 200.", "Where Ag has a partly filled d or f shell, its levels are less sure, since its starting structures and spins come from semilocal functionals, and a hybrid too can misplace such a shell.", "Each charge's spin was chosen at a k-point that splits degenerate levels, and in PBEsol unless another came close there, so a higher one may be the true one. Only the nearest neighbours are listed, so longer bonds may be left out.", "The remaining notes are on the crystal's structure and ground state.", "A real form can lie above another if it is made at high pressure or temperature. DFT can also misrank two forms, as r²SCAN puts rutile above anatase, and hcp Co above bcc.", "The gap in r²SCAN is typically 20 to 30% too narrow, by our tests."], "caution": "Some of these results are doubtful; see the notes after them.", "values": {"host_band_gap_eV": 3.4, "stable_charges": [1, 0, -1, -2, -3], "transition_levels": [{"charges": "+1/0", "above_valence_band_eV": 0.62, "below_conduction_band_eV": 2.78}, {"charges": "0/-1", "above_valence_band_eV": 0.8, "below_conduction_band_eV": 2.61}, {"charges": "-1/-2", "above_valence_band_eV": 1.24, "below_conduction_band_eV": 2.16}, {"charges": "-2/-3", "above_valence_band_eV": 1.86, "below_conduction_band_eV": 1.54}], "capture_of_a_carrier": {"charge_before": -3, "captures": "hole", "zero_phonon_line_eV": 1.86, "relaxation_energy_eV": 0.78, "mean_phonon_energy_meV": 76, "huang_rhys_factor": 10.2, "classical_barrier_to_nonradiative_capture_eV": 0.38, "emission_peak_if_radiative_eV": 1.08, "emission_width_at_300_K_eV": 0.6}}, "structure": {"cell": {"a": 4.597, "c": 2.954}, "sites": [["Ti", "2a", 0, 0, 0], ["O", "4f", 0.3046, 0.3046, 0]], "relaxed_in": "r²SCAN", "starting_structure": "a measured one from the Crystallography Open Database"}, "ground_state": {"method": "r²SCAN", "program": "our DFT code", "energy_above_hull_meV_per_atom": 14, "magnetic_order": "none"}, "notes_on_the_results": {"notes": ["VASP then relaxed the perfect cell and five of the defect's structures in HSE06, on the same lattice. The perfect cell's atoms moved by up to 0.01 Å, which gained 0.03 eV, and the defect's structures were given the same moves beforehand. The valence-band top is the perfect cell's highest level, moved by r²SCAN's step from its k-point to the true top. The gap of 3.40 eV is HSE06's by our DFT code on r²SCAN's structure, plus the 0.02 eV by which relaxing widened it at the cell's k-point.", "With r²SCAN, VASP also relaxed the states that are stable or nearly so in a larger supercell, of 192 atoms whose images lie 13.0 Å apart, and corrected them likewise. That changed their energies by 0.00 eV at +1, −0.03 eV at 0, +0.01 eV at −1, +0.07 eV at −2 and +0.16 eV at −3. HSE06 wasn't run in that cell, and its energies at those charges are given the same changes.", "As the Fermi level rises through the gap, the defect's charge goes from +1 to 0, then −1, then −2, then −3. (+1/0) lies 0.62 eV above the valence-band top and 2.78 eV below the conduction-band bottom. (0/−1) lies 0.80 eV above the valence-band top and 2.61 eV below the conduction-band bottom. (−1/−2) lies 1.24 eV above the valence-band top and 2.16 eV below the conduction-band bottom. (−2/−3) lies 1.86 eV above the valence-band top and 1.54 eV below the conduction-band bottom.", "Counting from the valence-band top, the study from r²SCAN's energies, in HSE06's gap of 3.38 eV on r²SCAN's structure, has (+1/0) at 0.78 eV; (0/−1) at 0.98 eV; (−1/−2) at 1.44 eV; (−2/−3) at 1.86 eV.", "At a charge of −3, it has 6 O at 2.17 to 2.27 Å, where Ti had 6 O at 1.94 to 1.99 Å. At a charge of −2, with one unpaired electron and 53% of the atoms' spin on one Ag, it has 6 O at 2.11 to 2.29 Å, where Ti had 6 O at 1.94 to 1.99 Å. At a charge of −1, with two unpaired electrons and 41% of the atoms' spin on one Ag, it has 6 O at 2.08 to 2.12 Å, where Ti had 6 O at 1.94 to 1.99 Å. At a charge of 0, with one unpaired electron and 73% of the atoms' spin on one Ag and two O, it has 6 O at 2.00 to 2.10 Å, where Ti had 6 O at 1.94 to 1.99 Å. At a charge of +1, it has 6 O at 1.98 Å, where Ti had 6 O at 1.94 to 1.99 Å.", "The defect's own relaxation in HSE06 gained 0.03 eV at +1, 0.01 eV at 0, 0.01 eV at −1, 0.03 eV at −2 and 0.06 eV at −3.", "At a charge of −3 the defect can capture a hole from the valence-band top, which frees 1.86 eV. The atoms then move, by 1.3 amu^½ Å in mass-weighted distance, and give 0.78 eV to phonons, so the emission peaks at 1.08 eV. Of that relaxation, 0.28 eV is the correction for the cell's size, mostly for the ions' polarisation beyond it. The motion and its forces are only those within the cell. By the forces that set off that motion, the phonons' mean energy is 76 meV, and so the Huang–Rhys factor is 10. That makes the band 0.57 eV wide at half its height in the cold, and 0.60 eV at 300 K. The two states' parabolas cross 0.38 eV up, which is the classical barrier to capture without light. Any error in HSE06's gap passes into these energies. Stiff modes rule the phonons' mean energy, so the Huang–Rhys factor is a lower bound. This isn't the light of a transition within Ag's own d or f shells, which wasn't calculated. In our one test, HSE06 put the emission of C in GaN 0.6 eV too low.", "In r²SCAN another spin lay about as low at a charge of −1. The hybrid may not have been run with that spin, so such a charge may be more stable than it seems here.", "The charge 0 is stable by only 0.09 eV, which is within this method's error, so it may not be stable at all. In such a compound of Ti, HSE06's gap may be too wide as well as too narrow, and the levels' depths err with it.", "The functionals r²SCAN, HSE06 and DD-RSH-CAM agree that this defect can turn positive (a donor level) or negative (an acceptor level), and that it is stable at a charge of +1, 0, −1, −2 and −3. A level counts here however deep it is, and needn't dope the crystal. Of the levels that can be compared, (0/−1) differs most: r²SCAN, HSE06 and DD-RSH-CAM put it 29%, 24% and 20% of the way up their gaps, and differ by 9% of the gap. These results aren't independent: each hybrid starts from r²SCAN's structures and spins and tries no other charge, and r²SCAN takes HSE06's band edges.", "Across a series of dopants on Ti's site in this crystal, r²SCAN, HSE06 and DD-RSH-CAM mostly agree on the trend of the levels that all three give as values. Among 10 dopants, 41 pairs of those levels have the same charges and lie at least 5% of the gap apart in some functional, and all three put 37 of these pairs in the same order. That leaves out any level that one of them doesn't settle, on which they may agree less. On whether a dopant can turn positive, negative, both or neither anywhere in the gap, they agree for 12 of the 13 whose stable charges all three give.", "The remaining notes are on the crystal's structure and ground state.", "The crystal lies 14 meV per atom above another structure of this formula, a measured one (COD 7206075) in space group I4_1/amd."]}, "run_times": {"this_property": ["Our DFT code, r²SCAN single point (6 atoms, 144 k-points): 5 s on 4 vCPUs (AMD EPYC).", "Our DFT code, HSE06 single point with band energies (6 atoms, 200 k-points, bands at 3 k-points): 17 s on 16 vCPUs (AMD EPYC).", "Our DFT code, r²SCAN single point with band energies (6 atoms, 490 k-points, bands at 4 k-points): 9 s on 4 vCPUs (Intel Xeon).", "Our DFT code, r²SCAN DFPT Γ-point phonons, permittivity and Born charges with their ground state (6 atoms, 216 k-points, further k-points of its own for the field's response): 23 s on 4 vCPUs (AMD EPYC).", "Our DFT code, r²SCAN DFPT Γ-point phonons with their ground state (6 atoms, 882 k-points): 14 s on 16 vCPUs (AMD EPYC).", "pydefect, finite-size charge corrections, 35 runs: 1 to 3 s each on 4 vCPUs, summing to 79 s.", "Its runs, timed or not, include those on the perfect crystal, and the semilocal search for the defect's structures."]}}